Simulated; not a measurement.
{"formula": "Hf4AuC2N", "space_group": "R-3m", "property": "Mössbauer parameters", "of": {"nucleus": "197Au"}, "method": {"name": "r²SCAN", "program": "dft", "known_error": "Those of linear gold(I) were 11 to 38% too small, and those of square-planar gold(III) up to 1.9 mm/s off, most of all where the measured one is near zero."}, "notes": ["Spin–orbit coupling is left out, which can move the gradients at and beside Hf and Au. In our tests it moved some heavy elements' by next to nothing, and Bi's in Bi₂Se₃ by over half.", "The line was fitted to shifts from −1.47 to +2.45 mm/s, so one outside that range may be further off."], "structure": {"cell": {"a": 3.263, "c": 36.946}, "sites": [["Hf", "6c", 0, 0, 0.1303], ["Hf", "6c", 0, 0, 0.3938], ["Au", "3a", 0, 0, 0], ["C", "6c", 0, 0, 0.2386], ["N", "3b", 0, 0, 0.5]], "relaxed_in": "r²SCAN", "starting_structure": "a calculated one, made by putting other elements into a structure from the Materials Project or the Crystallography Open Database and relaxing it with the learned potential PET-OMat"}, "values": {"sites": {"Au": {"isomer_shift_mm_per_s": null, "quadrupole_splitting_mm_per_s": -4.84, "Vzz_1e21_V_per_m2": -45.6, "asymmetry": 0, "Vzz_axis": "along c"}}}, "ground_state": {"method": "r²SCAN", "program": "dft", "energy_above_hull_meV_per_atom": 37, "magnetic_order": "none"}, "notes_on_the_results": {"notes": ["The parameters are for atoms at rest. Velocities are for the γ ray of 77.3 keV. The splitting has the sign of eQVzz, for the ground level's tabulated quadrupole moment Q of +547 mb (Stone, IAEA, INDC(NDS)-0833, 2021).", "At Au the isomer shift comes out as +6.01 mm/s.", "By Löwdin's projections in the DFT code, Au's d orbitals hold 9.56 electrons, and dxy + dx²−y² − (dxz + dyz)/2 − dz² is +0.10, with z along the axis of Vzz. These counts move charge from anions to cations, so they compare only between sites with like neighbours, and to about 0.03 electron. A positive imbalance makes Vzz more positive, but uneven p orbitals, which aren't counted, often outweigh it.", "The isomer shift is against a source in Pt, from the density at the nucleus by a straight line that is fitted to the measured shifts of 12 sites. It misses those by nearly a fifth of their range, so the shift isn't given as a value."]}, "run_times": {"this_property": ["r²SCAN single point with electric field gradients (8 atoms, 4,563 k-points): 70 s on 4 vCPUs (Intel Xeon).", "r²SCAN single point with electric field gradients on a coarser k-mesh as a check (8 atoms, 1,600 k-points): 58 s on 4 vCPUs (Intel Xeon).", "r²SCAN single point (8 atoms, 1,024 k-points): 30 s on 4 vCPUs (AMD EPYC).", "Together these used 11 vCPU-minutes."]}}